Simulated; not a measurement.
{"formula": "LuPd", "space_group": "Pm-3m", "property": "relaxed structure and ground state", "method": {"name": "r²SCAN+rVV10", "program": "dft", "in_general": "The crystal is relaxed with density functional theory in a plane-wave PAW code, using r²SCAN+rVV10, with spin. That is r²SCAN, a meta-GGA functional, with the nonlocal rVV10 term for dispersion forces. DFT starts from a learned potential's guess (PET-MAD or PET-OMat) where that lies near the starting structure, and from the starting structure too where the guess goes far. A few collinear magnetic orders are tried wherever a moment survives, and the relaxation keeps the starting symmetry unless such an order lowers it. All this is at 0 K, for perfectly ordered crystals, without zero-point energy, spin–orbit coupling or a Hubbard U."}, "structure": {"cell": {"a": 3.399}, "sites": [["Lu", "1a", 0, 0, 0], ["Pd", "1b", 0.5, 0.5, 0.5]], "relaxed_in": "r²SCAN+rVV10", "starting_structure": "a measured one from the Crystallography Open Database", "before_relaxation": {"space_group": "Pm-3m", "cell": {"a": 3.422}, "sites": [["Lu", "1a", 0, 0, 0], ["Pd", "1b", 0.5, 0.5, 0.5]]}}, "values": {"volume_Å3_per_atom": 19.63, "density_g_per_cm3": 11.9, "formation_energy_eV_per_atom": -0.944, "cohesive_energy_eV_per_atom": 5.46, "band_gap_eV": 0.0, "magnetic_order": "none"}, "measured": ["Measured at an unlisted temperature: a = 3.422 Å (Walter and Wohlleben, Physical Review B 35, 3576, 1987; COD 1523057). The relaxed volume is 2.0% smaller."], "notes_on_the_results": {"notes": ["Relaxed LuPd: space group Pm-3m, 2 atoms in the primitive cell, 19.63 Å³ per atom, 11.90 g/cm³", "Neighbours: Lu has 8 Pd at 2.94 Å and 6 Lu at 3.40 Å. Pd has 8 Lu at 2.94 Å and 6 Pd at 3.40 Å.", "Formation energy: −0.944 eV per atom, from hcp Lu (space group P6_3/mmc, ferromagnetic in r²SCAN+rVV10, unlike the real metal; the moments lower it by about 25 meV per atom) and fcc Pd (space group Fm-3m, ferromagnetic in r²SCAN+rVV10, unlike the real metal; the moments lower it by about 10 meV per atom).", "Magnetism: no moments. No lower state came from starting with parallel spins.", "Band gap (r²SCAN+rVV10): none, so it is a metal. The density of states at the Fermi level, averaged over about 0.1 eV, is 0.51 per eV per atom."]}, "run_times": {"this_calculation": ["r²SCAN+rVV10 single point, 4 runs (2 atoms): from 3 s (256 k-points, spin-polarised) to 3 s (1,372 k-points, spin-polarised, light settings) on 4 vCPUs (AMD EPYC), summing to 12 s.", "r²SCAN+rVV10 relaxation, 2 runs (2 atoms, 5 steps): 5 s (2,916 k-points) and 8 s (5,488 k-points) on 4 vCPUs (AMD EPYC).", "r²SCAN+rVV10 single point with band energies (2 atoms, 1,024 k-points, bands at 190 k-points): 4 s on 4 vCPUs (AMD EPYC).", "Together these used 1.9 vCPU-minutes."]}}